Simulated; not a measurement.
{"formula": "RhZnSn", "space_group": "P4/nmm", "property": "relaxed structure and formation energy", "method": {"name": "r²SCAN", "program": "dft", "known_error": "On alloys and other crystals with few anions or none in our tests, it missed measured formation enthalpies by 0.05 eV per atom and volumes by 1.5% on average. Its competing phases and elements may have used any of our builds. Put on one zero, their energies agreed within 0.13 meV per atom in nine of ten, but about one magnetic run in fifty ended in another state."}, "notes": ["A learned potential took the relaxation's first steps, and DFT finished it. No distortion of lower symmetry was looked for, except any that an order of spins or orbitals brings, so the crystal may be unstable against one.", "The values with spin–orbit coupling rest on a further run, with no atom moved. All the others leave it out.", "The hull is built from a list of measured and predicted phases of these elements, in the same method. Most of those were relaxed by a learned potential and then loosely by DFT, which in a few left the potential's cell as it was.", "In our tests the cohesive energies of 22 transition metals missed by 0.4 eV per atom on average, and a compound carries its elements' errors in proportion.", "The states at the Fermi level are averaged over about 0.1 eV.", "The formation energy is relative to fcc Rh, hcp Zn and grey Sn.", "Our list of phases has no other structure of this formula, so none was compared.", "r²SCAN puts grey tin, the reference for Sn, about 0.1 eV per atom too far below white tin, the metal (against the real difference in Mehl et al., arXiv:2010.07168). So a metal's formation energy can be about 0.1 eV too high for each Sn atom, as our fit to measured intermetallics also finds, with a wide scatter. That changes its energy above the hull only where elemental Sn is a competing phase."], "values": {"formation_energy_eV_per_atom": -0.347, "energy_above_hull_meV_per_atom": 78, "cohesive_energy_eV_per_atom": 3.74, "band_gap_eV": 0.0, "states_at_fermi_level_per_eV_per_atom": 0.4, "unenhanced_sommerfeld_coefficient_mJ_per_K2_per_mol_of_atoms": 0.95, "density_g_per_cm3": 9.46, "volume_Å3_per_atom": 16.8, "magnetic_order": "none", "formation_energy_with_spin_orbit_eV_per_atom": -0.343, "band_gap_with_spin_orbit_eV": 0.0, "states_at_fermi_level_with_spin_orbit_per_eV_per_atom": 0.4, "dimensions_of_bonding": 3, "is_polar": false, "nearest_neighbours_Å": {"Zn–Zn": 2.57, "Rh–Zn": 2.68, "Rh–Sn": 2.71}, "neighbours": {"Rh": "4 Zn at 2.68 Å and 5 Sn (4 at 2.71 and 1 at 2.83 Å)", "Zn": "4 Zn at 2.57 Å and 4 Rh at 2.68 Å", "Sn": "5 Rh (4 at 2.71 and 1 at 2.83 Å) and 4 Sn at 3.24 Å"}, "shortest_distances_of_other_pairs_Å": {"Zn–Sn": 3.36, "Rh–Rh": 3.64}, "lowest_mixture_of_other_formulas": [{"formula": "RhSn2", "space_group": "Fm-3m", "share_of_atoms": 0.471, "formation_energy_eV_per_atom": -0.407, "structure_is_by_analogy": true}, {"formula": "Rh2Zn5", "space_group": "Pbam", "share_of_atoms": 0.412, "formation_energy_eV_per_atom": -0.411, "structure_is_by_analogy": true}, {"formula": "Rh3Zn2Sn", "space_group": "P-3m1", "share_of_atoms": 0.118, "formation_energy_eV_per_atom": -0.543, "structure_is_by_analogy": true}], "energy_above_that_mixture_meV_per_atom": 78}, "structure": {"origin_choice": 2, "cell": {"a": 3.636, "c": 7.626}, "sites": [["Rh", "2c", 0.25, 0.25, 0.2578], ["Zn", "2a", 0.75, 0.25, 0], ["Sn", "2c", 0.25, 0.25, 0.6295]], "relaxed_in": "r²SCAN", "before_relaxation": {"source": "a calculated one from the Alexandria database", "space_group": "P4/nmm", "origin_choice": 2, "cell": {"a": 3.678, "c": 7.684}, "sites": [["Rh", "2c", 0.25, 0.25, 0.2576], ["Zn", "2a", 0.75, 0.25, 0], ["Sn", "2c", 0.25, 0.25, 0.6298]]}}, "notes_on_the_results": {"notes": ["No lower state came from starting with parallel spins."]}, "run_times": {"relaxation_and_ground_state": ["The learned potential PET-MAD, first guess at the structure, which DFT may not use (6 atoms): 16 s on 4 vCPUs (AMD EPYC).", "r²SCAN single point, 5 runs (6 atoms): from 7 s (100 k-points, spin-polarised) to 14 s (968 k-points) on 4 vCPUs (AMD EPYC), summing to 51 s.", "r²SCAN relaxation (6 atoms, 384 k-points, 6 steps): 17 s on 4 vCPUs (AMD EPYC).", "r²SCAN single point with band energies (6 atoms, 432 k-points, bands at 205 k-points): 20 s on 4 vCPUs (AMD EPYC).", "r²SCAN single point with density of states (6 atoms, 216 k-points, 1,728-point k-mesh for the density of states): 16 s on 4 vCPUs (AMD EPYC).", "r²SCAN+SOC single point with density of states (6 atoms, 216 k-points, 1,728-point k-mesh for the density of states): 8 s on 16 vCPUs (AMD EPYC).", "Together these used 10 vCPU-minutes."]}}